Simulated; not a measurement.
{"formula": "YPt2Ga3", "space_group": "P6/mmm", "property": "relaxed structure and formation energy", "method": {"name": "r²SCAN", "program": "our DFT code", "known_error": "On alloys and other crystals with few anions or none in our tests, it missed measured formation enthalpies by 0.05 eV per atom and volumes by 1.5% on average. Its competing phases and elements may have used any of our builds. Put on one zero, their energies agreed within 0.13 meV per atom in nine of ten, but about one magnetic run in fifty ended in another state."}, "notes": ["A learned potential took the relaxation's first steps, and DFT finished it. No distortion of lower symmetry was looked for, except any that an order of spins or orbitals brings, so the crystal may be unstable against one.", "The values with spin–orbit coupling rest on a further run, with no atom moved. All the others leave it out. In our tests on six compounds, our DFT code and VASP differed by 0.01 eV per atom on average in the coupling's effect on the formation energy.", "The hull is built from a list of measured and predicted phases of these elements, in the same method. Most of those were relaxed by a learned potential and then loosely by DFT, which in a few left the potential's cell as it was.", "In our tests the cohesive energies of 22 transition metals missed by 0.4 eV per atom on average, and a compound carries its elements' errors in proportion.", "The states at the Fermi level are averaged over about 0.1 eV.", "The formation energy is relative to hcp Y (ferromagnetic in r²SCAN, unlike the real metal; the moments lower that metal by about 40 meV per Y atom), fcc Pt and α-Ga.", "Our list of phases has no other structure of this formula, so none was compared."], "structure": {"cell": {"a": 5.341, "c": 4.231}, "sites": [["Y", "1a", 0, 0, 0], ["Pt", "2c", "1/3", "2/3", 0], ["Ga", "3g", 0.5, 0, 0.5]], "relaxed_in": "r²SCAN", "before_relaxation": {"source": "a calculated one from the Alexandria database", "space_group": "P6/mmm", "cell": {"a": 5.411, "c": 4.244}, "sites": [["Y", "1a", 0, 0, 0], ["Pt", "2c", "1/3", "2/3", 0], ["Ga", "3g", 0.5, 0, 0.5]]}}, "values": {"formation_energy_eV_per_atom": -0.862, "energy_above_hull_meV_per_atom": 84, "cohesive_energy_eV_per_atom": 4.86, "band_gap_eV": 0.0, "states_at_fermi_level_per_eV_per_atom": 0.33, "unenhanced_sommerfeld_coefficient_mJ_per_K2_per_mol_of_atoms": 0.77, "density_g_per_cm3": 10.93, "volume_Å3_per_atom": 17.42, "magnetic_order": "none", "formation_energy_with_spin_orbit_eV_per_atom": -0.84, "band_gap_with_spin_orbit_eV": 0.0, "states_at_fermi_level_with_spin_orbit_per_eV_per_atom": 0.34, "dimensions_of_bonding": 3, "is_polar": false, "nearest_neighbours_Å": {"Pt–Ga": 2.62, "Y–Pt": 3.08}, "neighbours": {"Y": "6 Pt at 3.08 Å and 12 Ga at 3.41 Å", "Pt": "6 Ga at 2.62 Å, 3 Y at 3.08 Å and 3 Pt at 3.08 Å", "Ga": "4 Pt at 2.62 Å, 4 Ga at 2.67 Å and 4 Y at 3.41 Å [icosahedron]"}, "lowest_mixture_of_other_formulas": [{"formula": "YPt2Ga4", "space_group": "Pnma", "share_of_atoms": 0.583, "formation_energy_eV_per_atom": -0.869, "structure_is_from": "Alexandria"}, {"formula": "Y4Pt7Ga6", "space_group": "Im-3m", "share_of_atoms": 0.354, "formation_energy_eV_per_atom": -1.127, "structure_is_from": "our own calculations"}, {"formula": "PtGa2", "space_group": "Fm-3m", "share_of_atoms": 0.062, "formation_energy_eV_per_atom": -0.63, "structure_is_from": "the Materials Project"}], "energy_above_that_mixture_meV_per_atom": 84}, "notes_on_the_results": {"notes": ["No lower state came from starting with parallel spins."]}, "run_times": {"relaxation_and_ground_state": ["The learned potential PET-MAD, first guess at the structure, which DFT may not use (6 atoms): 19 s on 4 vCPUs (AMD EPYC).", "Our DFT code, r²SCAN single point, 5 runs (6 atoms): from 8 s (441 k-points, light settings) to 16 s (150 k-points, spin-polarised) on 4 vCPUs (Intel Xeon), summing to 58 s.", "Our DFT code, r²SCAN relaxation, 2 runs (6 atoms): 14 s (441 k-points, 5 steps) and 21 s (972 k-points, 4 steps) on 4 vCPUs (Intel Xeon).", "Our DFT code, r²SCAN single point with band energies (6 atoms, 576 k-points, bands at 171 k-points): 15 s on 4 vCPUs (Intel Xeon).", "Our DFT code, r²SCAN single point with density of states (6 atoms, 252 k-points, 2,016-point k-mesh for the density of states): 8 s on 4 vCPUs (AMD EPYC).", "Our DFT code, r²SCAN+SOC single point with density of states (6 atoms, 252 k-points, 2,016-point k-mesh for the density of states): 22 s on 16 vCPUs (Intel Xeon).", "Together these used 15 vCPU-minutes."]}}